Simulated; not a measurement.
{"formula": "BaMg3TiN4", "space_group": "Cm", "property": "point defect", "of": {"defect": "Li on Mg's site", "site": ["Mg", "2a", 0.1848, 0, 0.5553]}, "method": {"name": "HSE06 supercell at one k-point, with the atoms held where r²SCAN left them after a search in PBEsol, and corrected for its size", "program": "VASP 6.6.1, with our DFT code for the band gap and the permittivities, and pydefect 0.10.1 for the correction"}, "notes": ["Charges from +1 to −1 were calculated, in a supercell of 72 atoms whose images lie 11.0 Å apart. There, at one mean-value k-point, away from Γ, VASP relaxed twelve defect structures with PBEsol, and then, with r²SCAN, the best at each charge that the defect held. A relaxation stops, often at its first step in the second functional, once it is predicted to gain under 4 meV more in the first or 8 meV in the second, and that gain is counted. One that runs out of steps may have up to 50 meV left. The size correction (after Kumagai and Oba) uses a static permittivity of 14.8 to 17.2 by axis. Of three sites it is on the one that is lowest at a charge of −1, by 0.09 and 0.25 eV in PBEsol. Its other charges were started only there, and on another site its levels may differ.", "Only the nearest neighbours are listed, so longer bonds may be left out.", "The remaining notes are on the crystal's structure and ground state.", "The gap in r²SCAN is typically 20 to 30% too narrow, by our tests."], "caution": "Some of these results are doubtful; see the notes after them.", "values": {"host_band_gap_eV": 3.33, "stable_charges": [0, -1], "transition_levels": [{"charges": "0/-1", "above_valence_band_eV": 0.73, "below_conduction_band_eV": 2.6}]}, "structure": {"cell": {"a": 11.807, "b": 3.516, "c": 8.434, "beta": 134.28}, "sites": [["Ba", "2a", 0, 0, 0], ["Mg", "2a", 0.1848, 0, 0.5553], ["Mg", "2a", 0.3748, 0, 0.1948], ["Mg", "2a", 0.651, 0, 0.8303], ["Ti", "2a", 0.8204, 0, 0.4572], ["N", "2a", 0.2541, 0, 0.8546], ["N", "2a", 0.4044, 0, 0.6183], ["N", "2a", 0.62, 0, 0.3696], ["N", "2a", 0.7781, 0, 0.1967]], "relaxed_in": "r²SCAN", "starting_structure": "a calculated one, made by putting other elements into a structure from the Materials Project or the Crystallography Open Database and relaxing it with the learned potential PET-OMat"}, "ground_state": {"method": "r²SCAN", "program": "our DFT code", "energy_above_hull_meV_per_atom": 0, "magnetic_order": "none"}, "notes_on_the_results": {"notes": ["VASP then ran HSE06 on three of the defect's structures and on the perfect cell, with the atoms held. Those are the states that were stable in r²SCAN or might become so, and the hybrid hasn't tested any other charge. The valence-band top is the perfect cell's highest level, moved by r²SCAN's step from its k-point to the true top, and the gap of 3.3 eV is HSE06's by our DFT code.", "As the Fermi level rises through the gap, the defect's charge goes from 0 to −1. (0/−1) lies 0.73 eV above the valence-band top and 2.60 eV below the conduction-band bottom. No positive state was found to be stable in the gap.", "Counting from the valence-band top, the study from r²SCAN's energies, in the same gap, has (0/−1) at 0.73 eV.", "At a charge of −1, it has 4 N at 2.08 to 2.24 Å, where Mg had 4 N at 2.04 to 2.25 Å. At a charge of 0, with one unpaired electron and 76% of the atoms' spin on one N, it has 4 N at 2.13 to 2.24 Å, where Mg had 4 N at 2.04 to 2.25 Å.", "HSE06 often makes so wide a gap too narrow, by a few tenths of an eV or, in the widest, by over 2 eV, so levels may lie further from one edge or both than is given, and one just inside the true gap may be missed."], "on_the_method": {"known_error": "Only two deep acceptors' levels were checked, which were 0.06 and 0.13 eV deeper than measured."}}, "run_times": {"this_property": ["Our DFT code, r²SCAN single point (9 atoms, 81 k-points): 16 s on 4 vCPUs (Intel Xeon).", "Our DFT code, HSE06 single point with band energies (9 atoms, 81 k-points, bands at 8 k-points): 83 s on 16 vCPUs (AMD EPYC).", "Our DFT code, r²SCAN single point with band energies (9 atoms, 192 k-points, bands at 4 k-points): 18 s on 4 vCPUs (Intel Xeon).", "Our DFT code, r²SCAN DFPT Γ-point phonons, permittivity and Born charges with their ground state (9 atoms, 144 k-points, further k-points of its own for the field's response): 22 s on 16 vCPUs (AMD EPYC).", "pydefect, finite-size charge corrections, 17 runs: 2 to 3 s each on 4 vCPUs (AMD EPYC), summing to 38 s.", "Its runs, timed or not, include those on the perfect crystal, and the semilocal search for the defect's structures."]}}